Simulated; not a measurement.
{"formula": "YZrSn", "space_group": "P4/nmm", "property": "orbital make-up of the electronic states", "method": {"name": "r²SCAN, with Löwdin's projections of the states", "program": "our DFT code", "known_error": "In our tests on 61 crystals, our DFT code and VASP agreed within 0.05 eV on a centre and 1 point on a share nine times in ten, but another choice of orbitals often changes a share by 10 to 60% of itself, and typically moves a centre by 0.1 eV, or by 0.3 for an early metal's d and 0.7 for a metal's p."}, "notes": ["Our DFT code projects the states on free atoms' orbitals, made orthogonal by Löwdin's method, and our own script averages over energy, so counts and shares are approximate.", "A shell's centre is the mean energy of the middle 80% of its filled states, over all its element's atoms, and its marks are the means around their 10% and 90% points. Its count includes its share of the bonds, so a formally empty shell has one too.", "Energies are from the Fermi level, and states are counted down to −17 eV. A shell may have gaps between its marks, so its centre is a mean and needn't be a level. Weight in a distant band can pull a mark far out, and the centre too.", "Densities of states are of both spins, and are converged to about 5%, except beside narrow peaks and in dips. Those at the Fermi level are averaged over about 0.1 eV, so beside a steep edge they take in its tail.", "The rest of the states lies in shells that aren't named, such as most elements' outer s, or in no orbital, as between the atoms. Most metals' empty p shells aren't projected on, so their neighbours' counts and shares take in part of that weight.", "The d shell of Y is wide enough to take in part of the neighbours' states, so its weight in the filled states and at the Fermi level can be too high.", "These states are calculated without spin–orbit coupling, which would split Sn 5p."], "caution": "The crystal's structure or ground state is in some doubt; see the notes after the results.", "structure": {"origin_choice": 2, "cell": {"a": 4.377, "c": 8.235}, "sites": [["Y", "2c", 0.25, 0.25, 0.3399], ["Zr", "2a", 0.75, 0.25, 0], ["Sn", "2c", 0.25, 0.25, 0.7337]], "relaxed_in": "r²SCAN", "starting_structure": "a calculated one from the Alexandria database"}, "values": {"filled_shells": {"Y 4d": {"electrons_per_atom": 1.9, "centre_eV": -1.77, "lower_mark_eV": -5.6, "upper_mark_eV": -0.4}, "Zr 4d": {"electrons_per_atom": 3.1, "centre_eV": -1.29, "lower_mark_eV": -3.7, "upper_mark_eV": -0.3}, "Sn 5s": {"electrons_per_atom": 1.3, "centre_eV": -7.59, "lower_mark_eV": -8.2, "upper_mark_eV": -6.1}, "Sn 5p": {"electrons_per_atom": 3.2, "centre_eV": -2.22, "lower_mark_eV": -3.6, "upper_mark_eV": -0.9}}, "states_at_the_fermi_level_per_eV_per_atom": 0.62, "mean_states_per_eV_per_atom_in_ranges_from_the_fermi_level": {"−1.5 to 0 eV": 0.8, "−0.3 to 0 eV": 0.65, "0 to 0.3 eV": 0.73, "0 to 1.5 eV": 0.72}, "shares_at_the_fermi_level_percent": {"Zr 4d": 51, "Y 4d": 33, "Sn 5p": 9, "the rest": 6}, "states_at_the_fermi_level_per_eV_per_atom_of_its_element": {"Y 4d": 0.61, "Zr 4d": 0.95, "Sn 5s": 0.006, "Sn 5p": 0.17}}, "ground_state": {"method": "r²SCAN", "program": "our DFT code", "energy_above_hull_meV_per_atom": 0, "magnetic_order": "ferromagnetic", "kind_of_order_is_decided_in_this_method": false}, "notes_on_the_results": {"notes": ["Within 1.5 eV of the Fermi level the density of states, per eV and atom and averaged over about 0.1 eV, is highest (1.98) at −0.75 eV. It stays above half of that from −0.93 to −0.58 eV. Within 1.5 eV of the Fermi level it is lowest (0.30) at −1.25 eV.", "The remaining notes are on the crystal's structure and ground state.", "The magnetic order is undecided, since the lowest states are too close to rank with confidence. DFT often gives a metal weak moments that the real one lacks, so this one's may not be real."]}, "run_times": {"this_property": ["Our DFT code, r²SCAN single point with density of states, 3 runs (6 atoms, 1,800-point k-mesh for the density of states, spin-polarised): from 22 s (320 k-points) to 2.8 min (1,008 k-points) on 16 vCPUs (AMD EPYC), summing to 3.9 min."]}}